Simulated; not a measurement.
{"formula": "Na2Ce2Br7", "space_group": "Imm2", "property": "relaxed structure and formation energy", "method": {"name": "r²SCAN+U (U = 1 eV on Ce)", "program": "dft", "known_error": "On oxides and halides of Ce and uranium in our tests, it missed measured formation enthalpies by 0.04 eV per atom on average."}, "notes": ["A learned potential took the relaxation's first steps, and DFT finished it. No distortion of lower symmetry was looked for, except any that an order of spins or orbitals brings, so the crystal may be unstable against one.", "The hull is built from a list of measured and predicted phases of these elements, in the same method. Most of those were relaxed by a learned potential and then loosely by DFT, which in a few left the potential's cell as it was.", "The energies of the metals with a U, and of O₂, F₂ and Cl₂, each have a shift that is fitted to measured formation enthalpies.", "A label such as Ce1 counts that element's sites, in the structure's order.", "The formation energy is relative to bcc Na, Ce's fitted energy and solid Br₂.", "Our list of phases has no other structure of this formula, so none was compared.", "In our tests on UO₂, CeO₂ and CeF₃, the gap in r²SCAN+U was about 1 to 3 eV too narrow (against the measured gaps in Chen and Kaltsoyannis, J. Phys. Chem. C 126, 11426, 2022; Lukens et al., Chemical Science, 2023; and Itoh et al., Journal of Luminescence, 2009).", "r²SCAN+U can choose the wrong magnetic order, or give one to a crystal that really has none."], "caution": "Some of these results are doubtful; see the notes after them.", "values": {"formation_energy_eV_per_atom": -2.008, "energy_above_hull_meV_per_atom": 43, "band_gap_eV": 0.25, "gap_is_direct": false, "least_direct_gap_eV": 0.26, "density_g_per_cm3": 4.54, "volume_Å3_per_atom": 29.45, "magnetic_order": "ferromagnetic", "kind_of_order_is_decided_in_this_method": false, "net_moment_μB_per_formula_unit": 3.0, "dimensions_of_bonding": 3, "is_polar": true, "nearest_neighbours_Å": {"Na–Br": 2.95, "Ce–Br": 3.01}, "neighbours": {"Na": "8 Br at 2.95 to 3.60 Å [1 more Br at 3.80 Å]", "Ce1": "7 Br (4 at 3.01, 2 at 3.02 and 1 at 3.15 Å)", "Ce2": "8 Br (2 at 3.06, 2 at 3.09 and 4 at 3.18 Å)", "Br1": "3 Ce (2 at 3.06 and 1 at 3.15 Å)", "Br2": "3 Ce (1 at 3.02 and 2 at 3.18 Å) and 2 Na at 3.33 Å", "Br3": "3 Na (2 at 2.95 and 1 at 3.15 Å) and 1 Ce at 3.09 Å", "Br4": "2 Ce at 3.01 Å (92° apart) and 3 Na (2 at 3.35 and 1 at 3.60 Å)"}, "lowest_mixture_of_other_formulas": [{"formula": "Ce2Br5", "space_group": "P2_1/m", "share_of_atoms": 0.636, "formation_energy_eV_per_atom": -2.192, "structure_is_from": "the Materials Project"}, {"formula": "NaBr", "space_group": "Fm-3m", "share_of_atoms": 0.364, "formation_energy_eV_per_atom": -1.807, "structure_is_from": "the Materials Project"}], "energy_above_that_mixture_meV_per_atom": 43}, "structure": {"cell": {"a": 4.333, "b": 15.957, "c": 9.371}, "sites": [["Na", "4d", 0, 0.2345, 0], ["Ce", "2a", 0, 0, 0.2634], ["Ce", "2b", 0, 0.5, 0.1969], ["Br", "2a", 0, 0, 0.927], ["Br", "4d", 0, 0.1077, 0.529], ["Br", "4d", 0, 0.3169, 0.3052], ["Br", "4d", 0, 0.3747, 0.6994]], "relaxed_in": "r²SCAN+U (U = 1 eV on Ce)", "before_relaxation": {"source": "a calculated one from the Alexandria database", "space_group": "Imm2", "cell": {"a": 4.303, "b": 16.172, "c": 9.422}, "sites": [["Na", "4d", 0, 0.2321, 0], ["Ce", "2a", 0, 0, 0.2656], ["Ce", "2b", 0, 0.5, 0.1966], ["Br", "2a", 0, 0, 0.9245], ["Br", "4d", 0, 0.1056, 0.528], ["Br", "4d", 0, 0.3178, 0.3025], ["Br", "4d", 0, 0.3765, 0.6983]]}}, "notes_on_the_results": {"notes": ["Through its 8 Br, Na shares faces with 2 Na and 1 Ce, edges with 4 Na and 3 Ce, and corners with 6 Ce. Through its 7 Br, Ce1 shares edges with 6 Na and 4 Ce, and corners with 4 Na and 2 Ce. Through its 8 Br, Ce2 shares faces with 2 Na and 2 Ce, edges with 2 Ce, and corners with 8 Na and 2 Ce.", "The magnetic order is undecided, since the lowest states are too close to rank with confidence.", "The magnetic order is in doubt, since the runs that ranked the orders may have filled the orbitals differently.", "An order of the f orbitals shifts atoms by up to 0.03 Å, which is averaged out in the structure that is given. Before that averaging, Ce2 has 8 Br at 3.04 to 3.21 Å.", "Occupations of the f shells' natural orbitals, out of 1 for each spin, with U = 1 eV on Ce: Ce1, majority 0.99, 0.19, 0.02 × 2, 0.01 × 3 and minority 0.02, 0.01 × 4, 0.00 × 2; Ce2, majority 0.99, 0.28, 0.01 × 4, 0.00 and minority 0.01 × 4, 0.00 × 3.", "The electrons with a U may settle in several states, and this is the lowest that a search found in this cell. The orbitals with a U have less symmetry than the starting structure, and the atoms were free to follow. The moment on Ce is the spin alone, without the orbital moment, which opposes the spin and is usually larger.", "The band gap is indirect, from a point near k = (0.22, 0.94, 0.06) to a point near k = (0.28, 0.04, 0.53). At their nearest, the two edges' k-points lie 0.29 Å⁻¹ apart. Both edges of the gap belong to the majority spin. The least direct gap within one spin lies at a point near k = (0.25, 0.95, 0.33). Here k is in the reciprocal axes of the conventional cell."]}, "run_times": {"relaxation_and_ground_state": ["The learned potential PET-MAD, first guess at the structure, which DFT may not use (11 atoms): 10 s on 4 vCPUs (AMD EPYC).", "r²SCAN+U single point, 12 runs (11 atoms): from 75 s (20 k-points, spin-polarised, light settings) to 24 min (54 k-points, spin-polarised, light settings) on 4 vCPUs (Intel Xeon), summing to 92 min.", "r²SCAN+U single point, 13 runs (spin-polarised): from 63 s (11 atoms, 80 k-points, light settings) to 17 min (11 atoms, 160 k-points) on 16 vCPUs (Intel Xeon), summing to 47 min.", "r²SCAN+U search for the lowest filling of the orbitals, 3 runs (11 atoms, spin-polarised, light settings): from 4.9 min (10 k-points) to 8.7 min (16 k-points) on 4 vCPUs (Intel Xeon), summing to 21 min.", "r²SCAN+U relaxation, with its SCF unconverged, 10 runs (spin-polarised): from 2.2 min (11 atoms, 135 k-points) to 6.5 min (22 atoms, 72 k-points) on 16 vCPUs, summing to 44 min.", "r²SCAN+U relaxation, 10 runs (spin-polarised): from 13 min (11 atoms, 135 k-points, 2 steps) to 46 min (11 atoms, 135 k-points, 13 steps) on 16 vCPUs, summing to 4.0 h.", "r²SCAN+U relaxation, 2 runs (22 atoms, spin-polarised): 15 min (72 k-points, 2 steps) and 35 min (64 k-points, 4 steps) on 32 vCPUs (Intel Xeon).", "r²SCAN+U single point with band energies, 2 runs (11 atoms, 135 k-points, spin-polarised): 84 s (bands at 142 k-points) and 2.6 min (bands at 70 k-points) on 16 vCPUs.", "Together these used 124 vCPU-hours."]}}